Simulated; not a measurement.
{"formula": "Sr2MgAu4Ga3", "space_group": "P-4m2", "property": "optical response and colour of a metal", "method": {"name": "r²SCAN", "program": "dft", "known_error": "In our tests on 21 metals, its reflectance near 633 nm missed the measured one by 4 percentage points in the median, but by 19 to 28 in copper, TiN and AuAl₂, and in an earlier test by 38 in VN."}, "notes": ["The spectrum is that of independent particles, without local fields or spin–orbit coupling. The free electrons' damping isn't calculated, but taken as 0.1 eV. The transitions between bands are smeared by 0.1 eV, and their lifetimes, which would smooth peaks and dips, are left out.", "A reflectance is a flat surface's at normal incidence, and the colour is that of its mirror reflection in daylight. They and ε are means over polarisations. The film is free-standing and has that mean ε, and the sunlight is AM1.5G. The sphere is far smaller than the wavelength, and a value for a range is a mean over photon energy.", "r²SCAN puts the filled d bands of Au too high, so any transitions from them begin too low, in a true metal by some tenths of an eV.", "The lowest plasmon is taken as the first energy at which ε₁ rises through zero with an ε₂ under 2, or under 5 if that zero is sharp. The strongest peak of energy loss can lie far higher. Over 8 eV ε₁ often grazes zero, so the plasmon can be many eV wide, and another zero could have counted. Its energy hasn't been tested against measurement."], "structure": {"cell": {"a": 4.513, "c": 10.739}, "sites": [["Sr", "2g", 0, 0.5, 0.2592], ["Mg", "1a", 0, 0, 0], ["Au", "1c", 0.5, 0.5, 0.5], ["Au", "1d", 0, 0, 0.5], ["Au", "2g", 0, 0.5, 0.8634], ["Ga", "1b", 0.5, 0.5, 0], ["Ga", "2g", 0, 0.5, 0.6239]], "relaxed_in": "r²SCAN", "starting_structure": "a calculated one from the Alexandria database"}, "values": {"unscreened_plasma_energy_of_free_electrons_eV": 4.8, "least_unscreened_plasma_energy_over_polarisations_eV": 3.99, "polarisation_of_plasmon_and_onset": "across c", "lowest_plasmon_eV": 9.66, "interband_onset_eV": null, "reflectance_percent": {"450 nm": 64, "550 nm": 68, "633 nm": 71, "650 nm": 71}, "permittivity_at_633_nm": {"ε1": -14, "ε2": 16}, "interband_ε2": {"0.5 eV": 105, "0.75 eV": 42, "1 eV": 25, "1.25 eV": 24, "1.5 eV": 20, "2 eV": 14, "3 eV": 6.0, "5 eV": 5.6}, "plasmonic_quality_−ε1/ε2_at_633_nm": 0.91, "colour_CIELAB": {"L*": 86, "a*": 1, "b*": 4, "C*": 4}, "sunlight_absorbed_by_an_opaque_piece_percent": 31, "daylight_through_a_10_nm_film_percent": 32, "width_of_hyperbolic_range_eV": 0.0, "absorption_of_a_small_sphere_in_water_um2_per_um3": {"400 to 700 nm": 25, "700 to 1350 nm": 5.0}, "mean_interband_ε2_from_800_to_2500_nm": 35}, "ground_state": {"method": "r²SCAN", "program": "dft", "energy_above_hull_meV_per_atom": 14, "magnetic_order": "none"}, "notes_on_the_results": {"notes": ["The free electrons' plasma energy is 4.80 eV (5.2 across c and 4.0 along c). The plasmon is given for light polarised across c, where the crystal conducts best. That polarisation's ε₁ first rises through zero at 4.39 eV, but with an ε₂ of 3.8 that is too damped to count as a plasmon. With such a loss a zero counts only if its width is under a fifth of its energy, and this one's width is 2.02 eV. The lowest zero that is sharp, or has little loss, is the plasmon at 9.66 eV.", "Up to 8 eV, the mean ε₂ of the transitions between bands has a local peak of 5.7 at 5.1 eV. For light polarised across c, the ε₂ of the transitions between bands is already over 1 at 0.3 eV, the lowest energy that is looked at, so no onset is given. A clear window, in which it stays under 1 just above the plasmon, is looked for only where the plasmon lies under 5 eV.", "At 633 nm, by axis, ε is −11 + 16i across c and −21 + 14i along c. Depending on the polarisation, it reflects 66% across c and 80% along c, a contrast of 14 points.", "Between 0.5 and 5 eV, a small sphere of it in water absorbs with its most prominent peak at 3.76 eV, where its cross-section for each volume is 78 μm² per μm³ and ε is −2.6 + 4.4i for the polarisation that absorbs most. The sphere's plasmon needs ε₁ near −3.5 and a small ε₂.", "From 3.76 eV to 4.79 eV, ε₁ is negative for one polarisation and positive for another, and that is the widest of several such stretches. But to count as hyperbolic it has to be larger in size than ε₂ in both, and no such range is 0.05 eV wide. Within that stretch it comes nearest at 4.12 eV, where ε is −1.3 + 3.8i across c and 1.5 + 5.2i along c."]}, "run_times": {"this_property": ["r²SCAN single point with independent-particle optics (10 atoms, 256 k-points, 128-point k-mesh for the optics, 150 bands, k·p interpolation between the k-points): 1.9 min on 4 vCPUs (AMD EPYC)."]}}